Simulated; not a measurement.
{"formula": "TaFeNiIr", "space_group": "Pmmm", "property": "Mössbauer parameters", "of": {"nucleus": "193Ir"}, "method": {"name": "r²SCAN", "program": "dft", "known_error": "These runs use the DFT code's usual PAW data, as the ground state did."}, "notes": ["The hyperfine field rests on the calculated magnetic order, leaves out its orbital and dipolar parts, which can be as large, and isn't given as a value. It has hardly been tested at this nucleus, and may be several times off.", "Spin–orbit coupling is left out, which can move the gradients at and beside Ta and Ir. In our tests it moved some heavy elements' by next to nothing, and Bi's in Bi₂Se₃ by over half.", "The gradients are those of the magnetic state, whose order, uneven filling of the orbitals or slight distortion can give a site a gradient or an asymmetry that the structure's symmetry forbids.", "The remaining notes are on the crystal's structure and ground state.", "r²SCAN puts the magnetic metals Cr, Fe and Co too low in energy beside many of their compounds, so one that has been made can seem unstable, most of all where that element is among its competing phases.", "r²SCAN can give a metal moments that are too large, or that the real one lacks, and can choose the wrong order."], "values": {"sites": {"Ir": {"isomer_shift_mm_per_s": 1.25, "quadrupole_splitting_mm_per_s": 0.97, "Vzz_1e21_V_per_m2": 6.0, "asymmetry": 0.56, "Vzz_axis": "along b", "contact_hyperfine_field_T": null}}}, "structure": {"cell": {"a": 3.74, "b": 3.779, "c": 3.773}, "sites": [["Ta", "1a", 0, 0, 0], ["Fe", "1f", 0.5, 0.5, 0], ["Ni", "1d", 0.5, 0, 0.5], ["Ir", "1g", 0, 0.5, 0.5]], "relaxed_in": "r²SCAN", "starting_structure": "a calculated one from the Alexandria database"}, "ground_state": {"method": "r²SCAN", "program": "dft", "energy_above_hull_meV_per_atom": 40, "magnetic_order": "ferromagnetic"}, "notes_on_the_results": {"notes": ["The parameters are for atoms at rest. Velocities are for the γ ray of 73 keV. The splitting has the sign of eQVzz, for the ground level's tabulated quadrupole moment Q of +751 mb (Stone, IAEA, INDC(NDS)-0833, 2021).", "At Ir the calculation gives a contact hyperfine field of −62.6 T, counted as positive along the crystal's net spin moment.", "By Löwdin's projections in the DFT code, Ir's d orbitals hold 8.03 electrons, and dxy + dx²−y² − (dxz + dyz)/2 − dz² is +0.03, with z along the axis of Vzz. These counts move charge from anions to cations, so they compare only between sites with like neighbours, and to about 0.03 electron. A positive imbalance makes Vzz more positive, but uneven p orbitals, which aren't counted, often outweigh it.", "The isomer shift is against Ir metal, from the density at the nucleus by a straight line that is fitted to the measured shifts of 7 sites. So few sites make the known error itself unsure, and five of them are complex ions, which we calculated in salts of our own choice."]}, "run_times": {"this_property": ["r²SCAN single point with electric field gradients (4 atoms, 18,522 k-points, spin-polarised): 76 s on 16 vCPUs (Intel Xeon).", "r²SCAN single point with electric field gradients on a coarser k-mesh as a check (4 atoms, 7,200 k-points, spin-polarised): 4.0 min on 16 vCPUs (Intel Xeon).", "r²SCAN single point (4 atoms, 4,056 k-points, spin-polarised): 42 s on 16 vCPUs (AMD EPYC).", "Together these used 95 vCPU-minutes."]}}